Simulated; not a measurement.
{"formula": "CeTi2O5", "space_group": "P-1", "property": "magnetic ground state among collinear orders", "method": {"name": "r²SCAN+U (U = 1 eV on Ce and 1.4 eV on Ti)", "program": "dft", "known_error": "On oxides and halides of Ce and uranium we have tested it on only two measured magnets, which are too few to give its error."}, "notes": ["The moments are spins alone, and a site's is that within a sphere whose radius is about 0.4 of its atom's shortest bond.", "A label such as Ti2 counts that element's sites, in the structure's order.", "In our tests on oxides, the gap in r²SCAN with a U missed measured ones by 0.5 eV on average, and was about as often too wide as too narrow.", "With a U, an order of the d orbitals can distort a crystal far more than it really does."], "caution": "Some of these results are doubtful; see the notes after them.", "structure": {"cell": {"a": 3.699, "b": 5.017, "c": 11.742, "alpha": 89.68, "beta": 89.93, "gamma": 89.96}, "sites": [["Ce", "2i", 0.2489, 0.3534, 0.2573], ["Ti", "2i", 0.2503, 0.1101, 0.9043], ["Ti", "2i", 0.253, 0.1177, 0.5927], ["O", "2i", 0.2474, 0.0469, 0.4192], ["O", "2i", 0.2497, 0.0195, 0.0745], ["O", "2i", 0.2502, 0.4505, 0.876], ["O", "2i", 0.2507, 0.9669, 0.7577], ["O", "2i", 0.2523, 0.4675, 0.6331]], "relaxed_in": "r²SCAN+U (U = 1 eV on Ce and 1.4 eV on Ti)", "starting_structure": "a calculated one, made by putting other elements into a structure from the Materials Project or the Crystallography Open Database and relaxing it with the learned potential PET-OMat"}, "values": {"magnetic_order": "antiferromagnetic", "kind_of_order_is_decided_in_this_method": false, "net_moment_μB_per_formula_unit": 0.0, "site_moments_μB": {"Ce": [0.95, -0.95], "Ti2": [0.58, -0.58], "Ti1": [0.04, -0.04], "O5": [0.03, -0.03]}, "list_of_orders": [{"order": "spins opposed in half of the Ti–Ti pairs at 3.08 Å, none at 3.67 Å, all at 3.70 Å, all at 4.94 Å, all at 5.21 Å and all of the Ce–Ti pairs at 4.21 Å", "energy_meV_per_magnetic_atom": -1.3}, {"order": "spins opposed in half of the Ti–Ti pairs at 3.08 Å, none at 3.67 Å, all at 3.70 Å, all at 4.94 Å, all at 5.21 Å and none of the Ce–Ti pairs at 4.21 Å", "energy_meV_per_magnetic_atom": -1.1}, {"order": "spins opposed in half of the Ti–Ti pairs at 3.08 Å, none at 3.67 Å, all at 3.70 Å, none at 4.94 Å, all at 5.21 Å and all of the Ce–Ti pairs at 4.21 Å", "energy_meV_per_magnetic_atom": -1.0}, {"order": "parallel spins", "energy_meV_per_magnetic_atom": 0}, {"order": "Ce opposed to Ti (spins opposed in none of the Ti–Ti pairs at 3.08 Å, none at 3.67 Å, none at 3.70 Å, none at 4.94 Å, none at 5.21 Å and all of the Ce–Ti pairs at 4.21 Å)", "energy_meV_per_magnetic_atom": 3.9}, {"order": "spins opposed in all of the Ti–Ti pairs at 3.08 Å, none at 3.67 Å, none at 3.70 Å, none at 4.94 Å, none at 5.21 Å and all of the Ce–Ti pairs at 4.21 Å", "energy_meV_per_magnetic_atom": 7.3}]}, "ground_state": {"method": "r²SCAN+U", "program": "dft", "energy_above_hull_meV_per_atom": 65}, "notes_on_the_results": {"notes": ["As its structure relaxed, its spins took another pattern, or gathered on other atoms, than in any order that was first compared. In most such crystals with a gap, another of our runs found a state with parallel spins that lay nearly as low, or lower. So its lead over parallel spins may not measure their coupling, and the kind of order isn't decided.", "By their coarse meshes of k-points, the list's energies can be several meV off.", "The crystal's structure is within 0.1 Å of space group P2_1/m.", "The crystal's relaxation began in space group Pmmn with 16 atoms in the primitive cell, and didn't keep that symmetry.", "Ti spins are opposed in all of the Ti2–Ti2 pairs at 3.08 Å and in none at 3.11 Å. Ce spins are opposed in all of the Ce–Ce pairs at 3.70 Å and in all at 5.02 Å.", "This is the lowest state found from 31 collinear starts. The list's distances and energies, per magnetic atom, are from rougher runs with fewer k-points, on the structure relaxed from parallel spins. The order that ends lowest has half of Ti–Ti at 3.08 Å, all at 3.70 Å, all at 4.94 Å and all of Ce–Ti at 4.21 Å opposed. With the two compared states relaxed and with the full k-points, this state lies 13.6 meV per magnetic atom below parallel spins. The list leaves out further states, from −0.9 up. The atoms that count as magnetic here are all of the Ce and half of the Ti.", "This order ends lower than any in the list, after a relaxation that strains the crystal by up to 1.5% and shifts atoms by up to 0.09 Å.", "The electrons with a U may settle in several states, and this is the lowest that a search found in this cell. The orbitals with a U have less symmetry than the starting structure, and the atoms were free to follow. The moment on Ce is the spin alone, without the orbital moment, which opposes the spin and is usually larger. A run that starts from free atoms' orbitals, with high parallel spins, ends instead in a metal. That lies 22 meV per atom above the lowest state that a search of the orbitals finds, with both on a starting guess that a learned potential had relaxed and DFT hadn't."]}}